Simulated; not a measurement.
{"formula": "C30H34P2S2", "space_group": "P1", "property": "band gap", "method": {"name": "HSE06, without phonons or spin–orbit coupling, but for the values that name the coupling", "program": "dft", "known_error": ""}, "notes": ["Coordinates of k are in the reciprocal axes of the conventional cell."], "structure": {"cell": {"a": 7.33, "b": 8.339, "c": 11.232, "alpha": 79.09, "beta": 83.89, "gamma": 80.97}, "sites": [["C", "1a", 0, 0, 0], ["C", "1a", 0.0012, 0.1651, 0.9697], ["C", "1a", 0.0526, 0.8473, 0.827], ["C", "1a", 0.0882, 0.4206, 0.0334], ["C", "1a", 0.0968, 0.2382, 0.0513], ["C", "1a", 0.1818, 0.1266, 0.1411], ["C", "1a", 0.2825, 0.1664, 0.2324], ["C", "1a", 0.3769, 0.2573, 0.4265], ["C", "1a", 0.3962, 0.4593, 0.5572], ["C", "1a", 0.3997, 0.2941, 0.5459], ["C", "1a", 0.4151, 0.2683, 0.2111], ["C", "1a", 0.4228, 0.5007, 0.6674], ["C", "1a", 0.4251, 0.1717, 0.6497], ["C", "1a", 0.4509, 0.3782, 0.7689], ["C", "1a", 0.4502, 0.214, 0.7601], ["C", "1a", 0.466, 0.3211, 0.3195], ["C", "1a", 0.5107, 0.3191, 0.0893], ["C", "1a", 0.6069, 0.4351, 0.3066], ["C", "1a", 0.6952, 0.7658, 0.8653], ["C", "1a", 0.7565, 0.8543, 0.9429], ["C", "1a", 0.812, 0.7184, 0.7683], ["C", "1a", 0.8379, 0.0074, 0.3055], ["C", "1a", 0.8614, 0.0513, 0.4289], ["C", "1a", 0.8988, 0.7097, 0.2694], ["C", "1a", 0.9206, 0.2713, 0.8604], ["C", "1a", 0.9353, 0.8972, 0.9242], ["C", "1a", 0.961, 0.23, 0.5583], ["C", "1a", 0.9911, 0.7589, 0.7496], ["C", "1a", 0.9832, 0.8653, 0.2707], ["C", "1a", 0.9905, 0.1786, 0.4332], ["H", "1a", 0.0299, 0.3241, 0.7981], ["H", "1a", 0.0343, 0.3325, 0.5626], ["H", "1a", 0.0826, 0.7245, 0.6734], ["H", "1a", 0.0876, 0.8337, 0.3377], ["H", "1a", 0.1457, 0.4604, 0.1064], ["H", "1a", 0.1643, 0.4683, 0.948], ["H", "1a", 0.1914, 0.8808, 0.8117], ["H", "1a", 0.3698, 0.5556, 0.479], ["H", "1a", 0.4203, 0.6293, 0.6736], ["H", "1a", 0.4284, 0.0436, 0.6422], ["H", "1a", 0.4708, 0.2527, 0.0237], ["H", "1a", 0.4734, 0.4115, 0.8542], ["H", "1a", 0.4719, 0.1174, 0.839], ["H", "1a", 0.4792, 0.452, 0.0565], ["H", "1a", 0.5444, 0.5621, 0.2743], ["H", "1a", 0.5546, 0.7364, 0.8811], ["H", "1a", 0.6609, 0.2905, 0.0936], ["H", "1a", 0.6635, 0.4319, 0.3929], ["H", "1a", 0.6627, 0.892, 0.0172], ["H", "1a", 0.7201, 0.4056, 0.2392], ["H", "1a", 0.7009, 0.9693, 0.3099], ["H", "1a", 0.7255, 0.1027, 0.466], ["H", "1a", 0.7636, 0.6507, 0.7071], ["H", "1a", 0.7972, 0.731, 0.2016], ["H", "1a", 0.8131, 0.2668, 0.5797], ["H", "1a", 0.8243, 0.3759, 0.8853], ["H", "1a", 0.8268, 0.6733, 0.3585], ["H", "1a", 0.8367, 0.1181, 0.2352], ["H", "1a", 0.8478, 0.2022, 0.8124], ["H", "1a", 0.9044, 0.9389, 0.4934], ["H", "1a", 0.9585, 0.287, 0.3625], ["H", "1a", 0.9452, 0.4817, 0.0257], ["H", "1a", 1.0052, 0.6081, 0.2513], ["H", "1a", 1.0078, 0.1265, 0.6287], ["P", "1a", 0.13, 0.9238, 0.132], ["P", "1a", 0.2383, 0.11, 0.3967], ["S", "1a", 0.3309, 0.8828, 0.4704], ["S", "1a", 0.3398, 0.7549, 0.1057]], "relaxed_in": "r²SCAN+rVV10", "starting_structure": "a measured one from the Crystallography Open Database"}, "values": {"band_gap_eV": 2.73, "gap_type": "indirect", "valence_top_at": "zone-boundary point k = (0.5, 0, 0.5)", "conduction_bottom_at": "zone-boundary point k = (0, 0, 0.5)", "least_direct_gap_eV": 2.77, "least_direct_gap_at": "zone-boundary point k = (0, 0, 0.5)", "band_gap_with_spin_orbit_eV": 2.73}, "ground_state": {"method": "r²SCAN+rVV10", "program": "dft", "energy_above_hull_meV_per_atom": 122, "band_gap_eV": 2.02, "magnetic_order": "none"}, "notes_on_the_results": {"notes": ["Spin–orbit coupling doesn't change the gap in r²SCAN on this structure, and so is taken not to change HSE06's."]}, "run_times": {"this_property": ["HSE06 single point with band energies (68 atoms, 18 k-points, bands at 6 k-points): 96 s on 32 vCPUs (Intel Xeon).", "r²SCAN single point, 2 runs (68 atoms): 19 s (18 k-points) and 42 s (72 k-points) on 16 vCPUs.", "r²SCAN single point with band energies, 2 runs (68 atoms, 18 k-points): 53 s (bands at 52 k-points) and 90 s (bands at 96 k-points) on 16 vCPUs (Intel Xeon).", "r²SCAN+SOC single point with band energies (68 atoms, 18 k-points, with a search for the band edges over many further k-points): 3.6 min on 16 vCPUs (Intel Xeon).", "Together these used 2.7 vCPU-hours.", "Of these, the runs added for a study of the band edges with spin–orbit coupling (methods run: r²SCAN, r²SCAN+SOC) used 1.9 vCPU-hours.", "A calculation may also rest on runs that weren't added for it."]}}